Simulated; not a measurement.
{"material": "amorphous Zn₄₀Sn₃₉Mg₂₁ oxide", "family": "amorphous oxide semiconductors", "design": {"base": "Zn", "second": "Mg", "second_percent": 21, "third": "Sn", "third_percent": 39, "fourth": null, "fourth_percent": 0}, "nominal_atomic_percent": {"Mg": 8.79, "O": 58.16, "Sn": 16.32, "Zn": 16.74}, "method": "One cell of this glass, which learned potentials quenched from the melt and DFT then relaxed. One cell's values scatter about the glass's. Springs kept the hot anions from pairing. So fast a quench leaves more disorder than a real glass has, and the composition may really crystallise or unmix. VASP then calculated the cells in r²SCAN+rVV10 at one k-point, without spin. A cell counts as relaxed if no force is over 0.15 eV/Å. A learned potential proposes how the ions follow a strain or a field, and directions in which it slides are pinned. That can leave one cell's modulus a fifth too high. The moduli are Voigt's averages, an upper bound. Neighbours are counted within 1.32 times the cation's usual distance to its three nearest anions, and their means are over the cations. The mean bond length averages each kind of bond's median. The formation energy is from the elements' crystals and molecules, whose runs had their own cutoff and k-meshes, with no correction. The electrons' responses are plain r²SCAN's. ε∞ is from our DFT code, by perturbation theory on a 3×3×3 mesh, with the cells as VASP had relaxed them. The ions' part of κ is VASP's, with Born charges from a finite field at one k-point. The spectrum is VASP's, of independent electrons on a 3×3×3 mesh, with the empty bands raised by HSE06's shift. Tauc's line is fitted where α is 30,000 to 200,000 per cm, and no gap is given where it ends well below the cells' lowest transitions. The index is at 633 nm, from our DFT code's ε∞, with that spectrum's dispersion.", "check_against_measurements": {"summary": "Against measurements on dense films and bulk glasses of oxides and oxynitrides, this method's mean error, and its root-mean-square error in a change, were: density 1% low and 5% (45 cases); Young's modulus 18% low and 21% (29 cases); index 1% high and 3% (34 cases); dielectric constant κ 3% low and 37% (76 cases); Tauc gap 13% low and 23% (31 cases, and 1 with no value). Over amorphous materials of all sorts, they were 1% high and 2% for 50 bond lengths, and 1% high and 13% for 53 coordination numbers. No formation energy or thermal conductivity was compared. Those cases had ε∞ from VASP's finite field at one k-point, so the index and κ with our DFT code's ε∞ haven't been compared with measurements.", "properties": {"density": {"bar": "met", "least_change_taken_as_resolved": "12%"}, "Young's modulus": {"bar": "missed, with an error in a change of 21% (23% among films), against a bar of 11% and 64% for predicting no change", "least_change_taken_as_resolved": "26%"}, "refractive index": {"bar": "missed, with an error in a change of 4.1% among films, against a bar of 3.5% and 19% for predicting no change", "least_change_taken_as_resolved": "7%"}, "dielectric constant κ": {"bar": "missed, with an error in a change of 37% (45% among films), against a bar of 15% and 90% for predicting no change", "least_change_taken_as_resolved": "57%"}, "mean bond length": {"bar": "missed, with an error in a change of 2.7% among films, against a bar of 2% and 22% for predicting no change", "least_change_taken_as_resolved": "4%"}, "mean coordination number": {"bar": "missed, with an error in a change of 13% (15% among films), against a bar of 10% and 69% for predicting no change", "least_change_taken_as_resolved": "17%"}}}, "atoms_in_the_cell": {"Mg": 9, "O": 60, "Sn": 17, "Zn": 17}, "density_g_per_cm3": 5.911, "youngs_modulus_gpa": 142.677, "mean_coordination": 5.279, "mean_bond_length_angstrom": 2.058, "formation_energy_ev_per_atom": -1.925, "static_dielectric_constant": 14.077, "refractive_index": 2.068, "bulk_modulus_gpa": 128.892, "shear_modulus_gpa": 54.229, "electronic_dielectric_constant": 4.09, "hse06_gap_between_levels_at_gamma_ev": 2.404, "failures": [], "structure_from_the_learned_potential": {"cubic_cell_side_angstrom": 10.674, "positions_angstrom": {"Mg": [[8.321, 4.203, 10.141], [0.674, 5.663, 7.198], [9.77, 10.524, 2.875], [0.409, 5.301, 10.054], [4.71, 9.958, 9.501], [5.793, 3.037, 7.957], [7.395, 0.074, 8.31], [9.529, 8.104, 7.785], [5.752, 4.858, 0.649]], "O": [[10.009, 4.063, 0.48], [0.706, 9.344, 7.602], [9.447, 2.097, 6.205], [0.416, 6.898, 8.87], [7.675, 6.985, 7.269], [1.499, 1.827, 0.418], [8.449, 8.404, 9.528], [0.639, 4.193, 5.72], [0.013, 6.889, 0.772], [2.671, 9.161, 4.961], [8.245, 0.929, 3.967], [2.185, 4.378, 10.122], [4.914, 8.759, 2.884], [3.114, 7.582, 8.409], [10.422, 7.136, 6.321], [5.784, 10.053, 5.272], [4.104, 5.942, 0.237], [2.661, 4.88, 7.437], [3.176, 8.955, 0.14], [6.366, 1.314, 7.19], [4.869, 3.324, 9.824], [0.812, 9.996, 10.266], [5.269, 5.954, 8.256], [5.043, 1.681, 4.636], [3.52, 10.379, 7.896], [8.363, 5.155, 5.076], [7.492, 6.004, 10.309], [1.167, 2.133, 8.134], [5.699, 4.148, 6.282], [3.749, 0.94, 10.464], [9.454, 3.51, 3.015], [9.361, 1.295, 1.375], [8.409, 9.658, 6.812], [1.019, 9.671, 2.302], [3.155, 3.894, 4.86], [8.526, 6.279, 2.272], [0.314, 6.57, 3.632], [7.755, 3.637, 8.31], [5.857, 8.47, 10.649], [6.284, 0.889, 2.026], [2.687, 6.505, 5.382], [5.032, 5.666, 4.267], [6.328, 0.461, 10.028], [5.93, 6.319, 1.948], [2.909, 7.014, 2.442], [0.543, 1.467, 3.273], [3.723, 2.443, 7.649], [10.273, 4.474, 8.424], [3.254, 0.455, 2.666], [7.105, 3.225, 0.745], [9.087, 0.976, 8.962], [2.196, 1.143, 5.743], [1.408, 4.307, 2.38], [4.974, 7.583, 5.923], [8.71, 9.346, 1.416], [10.669, 9.911, 4.701], [4.476, 3.438, 1.873], [6.786, 3.743, 3.437], [5.983, 9.038, 8.023], [7.618, 7.671, 4.434]], "Sn": [[3.814, 7.64, 4.166], [2.252, 10.634, 0.953], [1.563, 8.448, 9.239], [2.173, 3.067, 6.428], [9.639, 2.653, 8.081], [2.791, 2.583, 9.508], [8.75, 7.45, 0.645], [7.019, 5.881, 3.574], [4.855, 3.511, 3.922], [4.309, 5.583, 6.356], [7.888, 2.3, 2.474], [1.775, 0.116, 4.04], [4.503, 7.625, 1.23], [0.253, 2.716, 1.741], [5.456, 1.959, 0.494], [6.858, 8.561, 6.061], [6.626, 7.337, 8.993]], "Zn": [[9.606, 3.579, 4.943], [3.434, 5.746, 9.121], [10.225, 5.344, 2.226], [1.618, 5.195, 4.232], [9.428, 6.863, 4.751], [5.074, 0.004, 3.464], [1.045, 7.736, 2.27], [7.01, 10.013, 0.803], [4.535, 0.818, 6.551], [9.433, 0.241, 5.734], [1.669, 0.293, 7.483], [2.948, 4.718, 1.321], [0.982, 8.442, 5.758], [7.497, 5.011, 6.844], [9.697, 0.062, 10.524], [3.961, 8.724, 7.1], [6.892, 1.13, 5.353]]}}, "structure_relaxed_by_dft": {"cubic_cell_side_angstrom": 10.657, "positions_angstrom": {"Mg": [[8.3, 4.199, 10.127], [0.668, 5.652, 7.19], [9.757, 10.501, 2.874], [0.407, 5.288, 10.036], [4.703, 9.932, 9.473], [5.779, 3.041, 7.942], [7.381, 0.071, 8.301], [9.521, 8.102, 7.767], [5.735, 4.834, 0.63]], "O": [[9.99, 4.05, 0.474], [0.705, 9.317, 7.578], [9.431, 2.094, 6.197], [0.436, 6.879, 8.851], [7.661, 6.973, 7.255], [1.502, 1.825, 0.424], [8.451, 8.388, 9.508], [0.63, 4.194, 5.714], [0.026, 6.871, 0.76], [2.688, 9.149, 4.954], [8.234, 0.921, 3.971], [2.173, 4.365, 10.111], [4.918, 8.742, 2.875], [3.138, 7.584, 8.401], [10.398, 7.118, 6.313], [5.762, 10.044, 5.274], [4.092, 5.927, 0.234], [2.649, 4.877, 7.425], [3.177, 8.935, 0.154], [6.355, 1.319, 7.187], [4.862, 3.321, 9.814], [0.818, 9.984, 10.24], [5.265, 5.93, 8.249], [5.035, 1.685, 4.635], [3.5, 10.37, 7.894], [8.341, 5.153, 5.06], [7.479, 5.996, 10.295], [1.156, 2.132, 8.121], [5.68, 4.139, 6.258], [3.746, 0.934, 10.439], [9.437, 3.508, 3.009], [9.352, 1.289, 1.382], [8.396, 9.647, 6.805], [1.017, 9.662, 2.293], [3.134, 3.882, 4.839], [8.519, 6.276, 2.269], [0.315, 6.584, 3.631], [7.733, 3.636, 8.297], [5.85, 8.453, 10.629], [6.275, 0.883, 2.03], [2.679, 6.505, 5.384], [5.018, 5.666, 4.257], [6.317, 0.446, 10.016], [5.92, 6.294, 1.937], [2.907, 6.995, 2.445], [0.545, 1.468, 3.278], [3.718, 2.454, 7.641], [10.253, 4.467, 8.413], [3.256, 0.453, 2.66], [7.097, 3.209, 0.741], [9.062, 0.973, 8.959], [2.198, 1.14, 5.736], [1.403, 4.302, 2.387], [4.974, 7.571, 5.914], [8.708, 9.336, 1.411], [0.006, 9.881, 4.694], [4.469, 3.429, 1.868], [6.771, 3.737, 3.425], [5.976, 9.029, 8.013], [7.594, 7.671, 4.417]], "Sn": [[3.823, 7.622, 4.158], [2.254, 10.617, 0.948], [1.572, 8.437, 9.217], [2.162, 3.063, 6.414], [9.616, 2.646, 8.075], [2.784, 2.576, 9.491], [8.746, 7.439, 0.642], [7.009, 5.87, 3.563], [4.843, 3.512, 3.918], [4.303, 5.586, 6.363], [7.876, 2.292, 2.472], [1.777, 0.116, 4.035], [4.499, 7.606, 1.226], [0.255, 2.712, 1.743], [5.452, 1.942, 0.49], [6.845, 8.555, 6.056], [6.614, 7.322, 8.975]], "Zn": [[9.587, 3.576, 4.934], [3.416, 5.734, 9.11], [10.219, 5.343, 2.224], [1.611, 5.198, 4.228], [9.404, 6.869, 4.74], [5.068, 0.003, 3.466], [1.052, 7.729, 2.255], [6.986, 9.982, 0.827], [4.52, 0.826, 6.535], [9.423, 0.239, 5.721], [1.645, 0.294, 7.473], [2.943, 4.702, 1.323], [0.997, 8.4, 5.733], [7.485, 5.003, 6.827], [9.679, 0.046, 10.514], [3.927, 8.733, 7.048], [6.883, 1.145, 5.352]]}}, "run_times": ["r²SCAN response to a field in our DFT code, 4 runs (100 to 103 atoms): 26 to 31 s each on one H100."]}